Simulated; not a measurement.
{"title": "HF replacing H on (*C)₃SiH, with a second HF as the proton's relay, on 4H-SiC(0001), with one H on each top Si atom", "sort": "exchange of an end group", "process": "chemical etching, by neutral molecules or atoms in a vacuum, with no ions, light or solvent", "equation": "(*C)₃SiH + HF(g) + HF(g) → (*C)₃SiF + HF(g) + H₂(g)", "notation": "A star marks an atom that is bound to the rest of the solid, a dot a dangling bond, and (g) one molecule or atom in the gas.", "surface": "4H-SiC(0001), with one H on each top Si atom.", "molecules": ["HF, hydrogen fluoride"], "series": [{"series": "A molecule breaks one of a surface atom's bonds (the etchant: HF; the surface: 4H-SiC(0001), with one H on each top Si atom; the site: 1; the bond: to H; the atom's end groups: H; the atom's bonds to the solid: 3)", "what_changes": "the proton's relay", "here": "HF"}, {"series": "A molecule breaks one of a surface atom's bonds (the etchant: HF; the proton's relay: HF; the atom's end groups: H; the atom's bonds to the solid: 3; the kind of bond: an end group's)", "what_changes": "the surface and its site", "here": "4H-SiC(0001), with one H on each top Si atom; site 1; (*C)₃SiH; bond to H"}], "method": {"slab": "The slab was cut from the bulk crystal, with 4 bilayers and an H-capped back. The lowest bilayer and its H are held. For this record DFT relaxed all but the 36 held atoms of the slab's 120 (Si₄₈C₄₈H₂₄), in a periodic cell of 10.65 by 10.65 Å at 120° (0.98 nm²) that is 27.5 Å high. The cell's sides and the held atoms' places were set beforehand, with our DFT code, another plane-wave PAW code.", "dft": "Plane-wave PAW DFT in VASP 6.6.1, with a cutoff of 500 eV, the Γ point alone, Gaussian smearing of 0.01 eV and a dipole correction. Each gas is one molecule in a box, at the same cutoff. The PAW datasets are VASP's C_GW_new, F_GW_new, H_GW and Si, whose projectors are applied in real space on slabs. Structures were converged on r²SCAN+rVV10's own forces, to 0.03 eV/Å unless a doubt says otherwise, by our optimiser, in which a learned potential only chooses the next point. Each energy is then a single point from a fresh start, with its total moment held at a whole number. Where a closed shell on a slab had orbitals that polarise easily, or a narrow gap, a start with opposed moments was tried too, and a triplet if that won, if the gap was narrow or, in r²SCAN+rVV10, if one atom had filled and empty levels close together. A molecule with a small gap was tried at other total moments. Other methods began from r²SCAN+rVV10's moments, and on a slab kept an open shell's total. The lowest state is given, and that search can miss a lower one. The values in HSE06-D3(BJ), rev-vdW-DF2 and RPBE are such single points on r²SCAN+rVV10's structures, and not those methods' own minima or saddles. RPBE has no dispersion term, so can put a state that dispersion binds, as it does a large adsorbed molecule, far too high. Short launches in RPBE start each run, seed its spins, and print the charges of r²SCAN+rVV10's orbitals, which they then hold still. Their energies and forces, of which VASP can warn, aren't used. HSE06's exact exchange is on VASP's coarser grid (PRECFOCK = Fast), which by an estimate puts about 1% of such cases off by 0.02 to 0.05 eV, or over 10% of a small value.", "search": "Paths were searched with the potential PET-MAD (PET-MAD-S 1.6, learned from r²SCAN without spin), with D3(BJ) added. From 1 choice of reacting atoms it relaxed 179 poses with the bonds half made, tried to climb from 26 of them to saddles, and drove the bonds from 16 other starts, and found 42 paths, repeats included. 3 of the lowest paths were then tried in DFT. The record gives one that runs downhill from the gas if there is one, and otherwise the lowest, preferring those without side reactions. Each saddle has a negative curvature in DFT, and was followed down on both sides. A lower path, or another reaction altogether, may exist. Any barrier between the gas and the path's start wasn't searched for in DFT. Beside those counts, a second search from 40 new starts, with another learned potential, offered DFT one further path. The path that is given came from it. The lowest product was also sought by a second search, from new starts.", "clusters": "A value “on a cluster” is the slab's in HSE06-D3(BJ), plus the named method's less HSE06-D3(BJ)'s on C3H12F2Si, which is cut from each structure around the reacting atoms, with H on its 9 cut bonds. A gas is its own cluster. Those runs are PySCF's, all-electron and scalar-relativistic (X2C), with density fitting and no counterpoise correction. The functionals are in x2c-TZVPPall with added diffuse functions, and the VV10 and rVV10 terms are evaluated on densities that were converged without them. CCSD(T) is on restricted Hartree–Fock orbitals in x2c-TZVPPall, with a frozen core, and without the empty natural orbitals that MP2 and HSE06 hardly fill. MP2 adds those orbitals and the step to x2c-QZVPPall with diffuse functions, without extrapolating. Whatever the cluster leaves out, such as most of a molecule's binding by dispersion, stays the hybrid's. As a test of the cut, the change from r²SCAN+rVV10 to HSE06-D3(BJ) in the barrier differs by 0.04 eV between cluster and slab, or 3% of that value. In six steps of deposition, ωB97M-V's values on a cluster lay a mean 0.07 eV (6%) from its values on the whole slab in our DFT code, mostly binding more, and 0.19 eV (25%) for one adsorption.", "zero_point_terms": "They are harmonic, from the vibrations of 9 atoms at and around the reacting bonds, with all the others held. DFT's are from central differences of 0.03 Å, which soften the turning of an X–H, so that a free H₂'s or HF's reads up to about 200i cm⁻¹. "}, "known_errors": ["Where 17 saddles from the same search were set against experiments, mostly for small molecules on silicon and metals, r²SCAN+rVV10's energy from the gas was off by 0.38 eV on average (70% of their mean size), and too low in 16. Against seven measured activation energies of eliminations from silanes, halodisilanes and germanes in the gas, r²SCAN+rVV10 with zero-point terms was off by 0.18 eV on average (8%), and missed our mark on the changes between like reactions (0.28 eV off, or about 100% of their mean size). On those molecules ωB97M-V (7%) and CCSD(T) (5%) met our marks. The highest step of one atom's removal didn't predict the measured activation energies of eight whole etches of Si and SiO₂, and missed our mark. Three of those, all by halogens or their atoms, had a stage for which no path to a stable product was found, and the other five were off by 0.8 eV on average (about 80%). These checks, and any counts of repeated searches, are from calculations in our DFT code, another code. The quickest 26 of 28 steps that were searched afresh in both codes had the same sort of outcome, though in one a search found only a part of the path. Their r²SCAN+rVV10 barriers and other energies differed by a mean 0.018 eV (under 2%), and by at most 0.05 eV but for two reaction energies (0.13 and 0.28 eV), whose searches probably found different products. The other 2 weren't compared.", "In a random 44 steps with a whole barrier, a harder search from another seed moved that by a mean 0.04 eV (3%), and lowered no highest saddle by over 0.05 eV, but in two it found only a barrier 0.3 or 0.5 eV (5 or 48%) higher. Of eight with a partial or stray path, it lowered one by 1.05 eV (75% of those barriers' mean). Of 11 with no barrier, it gave a saddle in one. ", "Energies are electronic ones, extrapolated to no smearing, with no zero-point, thermal or entropy terms and no spin–orbit coupling. They hold for this slab and coverage, and the slab's size wasn't varied for this case."], "reacting_bonds": {"mechanism_searched": "The reacting Si atom gains F, and the H atom from which it parts gains H. The proton goes by way of a second HF, which takes it and gives up one of its own.", "site_and_mechanism": "by a relay", "bonds_to_form": ["Si85–F121", "F123–H122", "H109–H124"], "bonds_to_break": ["F121–H122", "F123–H124", "Si85–H109"]}, "outcome": "One saddle was found on the path.", "values": [{"quantity": "barrier", "definition": "The energy of the saddle less that of the path's start.", "eV": {"r²SCAN+rVV10": 1.49, "CCSD(T) on a cluster": 1.91, "HSE06-D3(BJ)": 1.68, "rev-vdW-DF2": 1.45, "RPBE": 1.86, "ωB97M-V on a cluster": 1.74}, "agreement": "The slab's 3 methods with dispersion span 0.23 eV, or 15% of r²SCAN+rVV10's value.", "zero_point_term_to_add_eV": {"r²SCAN+rVV10": -0.07}}, {"quantity": "saddle's energy from the gas", "definition": "The energy of the saddle less that of the reactants apart. It's negative where the saddle lies below the gas's level.", "eV": {"r²SCAN+rVV10": 1.0, "CCSD(T) on a cluster": 1.54, "HSE06-D3(BJ)": 1.23, "rev-vdW-DF2": 1.01, "RPBE": 1.7, "ωB97M-V on a cluster": 1.33}, "agreement": "The slab's 3 methods with dispersion agree on the sign, and span 0.23 eV, or 23% of r²SCAN+rVV10's value. RPBE, without dispersion, has the same sign as r²SCAN+rVV10.", "zero_point_term_to_add_eV": {"r²SCAN+rVV10": 0.04}}, {"quantity": "reverse barrier", "definition": "The energy of the saddle less that of the path's end.", "eV": {"r²SCAN+rVV10": 2.67, "CCSD(T) on a cluster": 3.08, "HSE06-D3(BJ)": 2.7, "rev-vdW-DF2": 2.55, "RPBE": 2.9, "ωB97M-V on a cluster": 2.9}, "agreement": "The slab's 3 methods with dispersion span 0.15 eV, or 6% of r²SCAN+rVV10's value.", "zero_point_term_to_add_eV": {"r²SCAN+rVV10": 0.09}}, {"quantity": "adsorption energy", "definition": "The energy of the path's start less that of the reactants apart. It's negative where the gas binds, before it reacts. Only places near the reacting sites were searched.", "eV": {"r²SCAN+rVV10": -0.49, "CCSD(T) on a cluster": -0.37, "HSE06-D3(BJ)": -0.46, "rev-vdW-DF2": -0.44, "RPBE": -0.16, "ωB97M-V on a cluster": -0.41}, "agreement": "The slab's 3 methods with dispersion agree on the sign, and span 0.05 eV, or 10% of r²SCAN+rVV10's value. RPBE, without dispersion, has the same sign as r²SCAN+rVV10.", "zero_point_term_to_add_eV": {"r²SCAN+rVV10": 0.1}}, {"quantity": "reaction energy", "definition": "The energy of the products apart less that of the reactants apart. It's negative where the step releases energy. The surface after was relaxed from this path's end, and may not be in its lowest form.", "eV": {"r²SCAN+rVV10": -1.39, "CCSD(T) on a cluster": -1.28, "HSE06-D3(BJ)": -1.18, "rev-vdW-DF2": -1.28, "RPBE": -1.12, "ωB97M-V on a cluster": -1.29}, "agreement": "The slab's 3 methods with dispersion agree on the sign, and span 0.21 eV, or 15% of r²SCAN+rVV10's value. RPBE, without dispersion, has the same sign as r²SCAN+rVV10.", "zero_point_term_to_add_eV": {"r²SCAN+rVV10": -0.13}}, {"quantity": "reaction energy before anything leaves", "definition": "The energy of the path's end less that of the reactants apart.", "eV": {"r²SCAN+rVV10": -1.67, "CCSD(T) on a cluster": -1.54, "HSE06-D3(BJ)": -1.47, "rev-vdW-DF2": -1.55, "RPBE": -1.2, "ωB97M-V on a cluster": -1.57}, "agreement": "The slab's 3 methods with dispersion agree on the sign, and span 0.20 eV, or 12% of r²SCAN+rVV10's value. RPBE, without dispersion, has the same sign as r²SCAN+rVV10.", "zero_point_term_to_add_eV": {"r²SCAN+rVV10": -0.05}}, {"quantity": "desorption energy of what leaves", "definition": "The energy of the products apart less that of the path's end. It includes the surface's relaxation afterwards, and no barrier to it was searched for.", "eV": {"r²SCAN+rVV10": 0.29, "CCSD(T) on a cluster": 0.26, "HSE06-D3(BJ)": 0.3, "rev-vdW-DF2": 0.27, "RPBE": 0.08, "ωB97M-V on a cluster": 0.28}, "agreement": "The slab's 3 methods with dispersion agree on the sign, and span 0.03 eV, or 10% of r²SCAN+rVV10's value. RPBE, without dispersion, has the same sign as r²SCAN+rVV10.", "zero_point_term_to_add_eV": {"r²SCAN+rVV10": -0.08}}], "rate_constants": {"about": "log₁₀ of rates in s⁻¹ over one saddle at one site, by harmonic transition-state theory. Each takes its method's energies, and r²SCAN+rVV10's quantum vibrations of the atoms that the zero-point terms cover, with those under 50 cm⁻¹ raised to that. The spread is that of the methods with dispersion. It isn't the whole error, since tunnelling, other paths, anharmonic motion and the other atoms' entropy are left out. None is given where a barrier is too low for the theory, or from a molecule that the method binds by under 3kT. They haven't been checked against measurements, and aren't rates of growth or etching.", "tables": [{"of": "From the path's start over the saddle. The molecule can desorb instead, so this doesn't rank gases by how readily they react.", "rates": [{"celsius": 25, "log10_per_second": {"r²SCAN+rVV10": -12.8, "CCSD(T) on a cluster": -19.9, "HSE06-D3(BJ)": -16.1, "rev-vdW-DF2": -12.2, "RPBE": null, "ωB97M-V on a cluster": -17.0}, "spread_in_decades": 7.7}, {"celsius": 250, "log10_per_second": {"r²SCAN+rVV10": -2.9, "CCSD(T) on a cluster": -6.9, "HSE06-D3(BJ)": -4.7, "rev-vdW-DF2": -2.5, "RPBE": null, "ωB97M-V on a cluster": -5.2}, "spread_in_decades": 4.4}, {"celsius": 600, "log10_per_second": {"r²SCAN+rVV10": 2.3, "CCSD(T) on a cluster": -0.1, "HSE06-D3(BJ)": 1.2, "rev-vdW-DF2": 2.5, "RPBE": null, "ωB97M-V on a cluster": 0.9}, "spread_in_decades": 2.6}]}, {"of": "Backwards from the path's end over the saddle. The molecule can desorb instead, so this doesn't rank gases by how readily they react.", "rates": [{"celsius": 25, "log10_per_second": {"r²SCAN+rVV10": -36.5, "CCSD(T) on a cluster": -43.4, "HSE06-D3(BJ)": -37.0, "rev-vdW-DF2": -34.5, "RPBE": null, "ωB97M-V on a cluster": -40.3}, "spread_in_decades": 8.9}, {"celsius": 250, "log10_per_second": {"r²SCAN+rVV10": -17.4, "CCSD(T) on a cluster": -21.3, "HSE06-D3(BJ)": -17.6, "rev-vdW-DF2": -16.2, "RPBE": null, "ωB97M-V on a cluster": -19.5}, "spread_in_decades": 5.1}]}]}, "notes": ["A separate search over sites and conformers found no product of this equation alone that lies more than 0.05 eV below this path's."], "states": {"about": "All of these are r²SCAN+rVV10's, unless a key names another method. An atom's number is its place in the cell, and a bonded neighbour is any atom within about 1.3 times the sum of the covalent radii, which at a saddle can be a mere contact. Energies count from the surface before the step, with any arriving gas far away. An imaginary wavenumber is from DFT's curvature along a direction that the optimiser's model gave, so its size is roughly a lower limit. Stiff vibrations are the harmonic ones above 1300 cm⁻¹, of the atoms around the reacting bonds alone. A slab's gap and edges are those of the whole thin slab at its k-points, surface states and underside included, so they aren't the material's own. Where a molecule has no bound empty level, its LUMO is a state of its box. The dipole is the whole cell's, and is positive where its positive end is on top. Bader's charges are from VASP's smooth valence density, in basins that critic2 found, and in tests lay up to 0.23 e from those of our DFT code (about 6% of Si's, and 10% of H's). ", "in_order": [{"state": "the surface before the step", "is": "a minimum", "lengths_Å": {"Si85–H109": 1.49}, "stiff_vibrations_per_cm": [2177], "bonded_neighbours_Å": {"Si85": "H109 1.49, C82 1.88, C83 1.88, C73 1.88", "H109": "Si85 1.49"}, "bader_charges_e": {"Si85": 2.73, "H109": -0.65}, "gap_eV": {"r²SCAN+rVV10": 2.84, "HSE06-D3(BJ)": 3.44}, "band_edges_from_the_vacuum_eV": {"r²SCAN+rVV10": {"highest_filled": -6.13, "lowest_empty": -3.29}, "HSE06-D3(BJ)": {"highest_filled": -6.51, "lowest_empty": -3.07}}, "dipole_e_Å": -1.04}, {"state": "the first arriving gas", "is": "a molecule of HF", "lengths_Å": {"F121–H122": 0.92}, "stiff_vibrations_per_cm": [4055], "bonded_neighbours_Å": {"F121": "H122 0.92", "H122": "F121 0.92"}, "bader_charges_e": {"F121": -0.77, "H122": 0.77}, "homo_lumo_gap_eV": {"r²SCAN+rVV10": 9.72, "HSE06-D3(BJ)": 10.73}}, {"state": "the second arriving gas", "is": "a molecule of HF", "lengths_Å": {"F123–H124": 0.92}, "stiff_vibrations_per_cm": [4055], "bonded_neighbours_Å": {"F123": "H124 0.92", "H124": "F123 0.92"}, "bader_charges_e": {"F123": -0.77, "H124": 0.77}, "homo_lumo_gap_eV": {"r²SCAN+rVV10": 9.72, "HSE06-D3(BJ)": 10.73}}, {"state": "the path's start", "is": "a minimum", "energy_eV": -0.49, "lengths_Å": {"Si85–F121": 5.1, "F123–H122": 1.72, "H109–H124": 1.59, "F121–H122": 0.93, "F123–H124": 0.94, "Si85–H109": 1.51}, "stiff_vibrations_per_cm": [2093, 3657, 3776], "bonded_neighbours_Å": {"Si85": "H109 1.51, C82 1.87, C73 1.87, C83 1.87", "H109": "Si85 1.51", "F121": "H122 0.93", "H122": "F121 0.93", "F123": "H124 0.94", "H124": "F123 0.94"}, "bader_charges_e": {"Si85": 2.74, "H109": -0.67, "F121": -0.81, "H122": 0.78, "F123": -0.79, "H124": 0.77, "sum over the atoms from the gas": -0.05}, "gap_eV": {"r²SCAN+rVV10": 2.84, "HSE06-D3(BJ)": 3.44}, "dipole_e_Å": -1.36}, {"state": "the saddle", "is": "a saddle", "energy_eV": 1.0, "lengths_Å": {"Si85–F121": 2.01, "F123–H122": 1.21, "H109–H124": 1.02, "F121–H122": 1.08, "F123–H124": 1.12, "Si85–H109": 1.67}, "angles_deg": {"H122–F121–Si85": 114, "H109–Si85–F121": 72, "F121–H122–F123": 160, "H124–F123–H122": 82, "F123–H124–H109": 155, "Si85–H109–H124": 138}, "imaginary_wavenumber_per_cm": 842, "stiff_vibrations_per_cm": [1307, 1629, 1957, 2125], "bonded_neighbours_Å": {"Si85": "H109 1.67, C73 1.88, C83 1.88, C82 1.92, F121 2.01", "H109": "Si85 1.67", "F121": "H122 1.08, Si85 2.01", "H122": "F121 1.08, F123 1.21", "F123": "H124 1.12, H122 1.21", "H124": "F123 1.12"}, "bader_charges_e": {"Si85": 2.76, "H109": -0.57, "F121": -0.82, "H122": 0.75, "F123": -0.7, "H124": 0.55}, "gap_eV": {"r²SCAN+rVV10": 2.79, "HSE06-D3(BJ)": 3.39}, "dipole_e_Å": -1.08}, {"state": "the path's end", "is": "a minimum", "energy_eV": -1.67, "lengths_Å": {"Si85–F121": 1.63, "F123–H122": 0.93, "H109–H124": 0.74, "F121–H122": 1.78, "F123–H124": 2.86, "Si85–H109": 4.37}, "stiff_vibrations_per_cm": [3877, 4357], "bonded_neighbours_Å": {"Si85": "F121 1.63, C82 1.86, C73 1.86, C83 1.86", "H109": "H124 0.74", "F121": "Si85 1.63", "H122": "F123 0.93", "F123": "H122 0.93", "H124": "H109 0.74"}, "bader_charges_e": {"Si85": 2.91, "H109": -0.02, "F121": -0.87, "H122": 0.76, "F123": -0.78, "H124": 0.02}, "gap_eV": {"r²SCAN+rVV10": 2.82, "HSE06-D3(BJ)": 3.42}, "dipole_e_Å": -1.42}, {"state": "the surface after the step", "is": "a minimum", "lengths_Å": {"Si85–F121": 1.61}, "bonded_neighbours_Å": {"Si85": "F121 1.61, C82 1.86, C73 1.86, C83 1.86", "F121": "Si85 1.61"}, "bader_charges_e": {"Si85": 2.92, "F121": -0.86}, "gap_eV": {"r²SCAN+rVV10": 2.82, "HSE06-D3(BJ)": 3.42}, "band_edges_from_the_vacuum_eV": {"r²SCAN+rVV10": {"highest_filled": -6.31, "lowest_empty": -3.49}, "HSE06-D3(BJ)": {"highest_filled": -6.71, "lowest_empty": -3.29}}, "dipole_e_Å": -1.14}, {"state": "the first leaving gas", "is": "a molecule of HF", "lengths_Å": {"F123–H122": 0.92}, "stiff_vibrations_per_cm": [4045], "bonded_neighbours_Å": {"H122": "F123 0.92", "F123": "H122 0.92"}, "bader_charges_e": {"H122": 0.74, "F123": -0.74}, "homo_lumo_gap_eV": {"r²SCAN+rVV10": 9.72, "HSE06-D3(BJ)": 10.72}}, {"state": "the second leaving gas", "is": "a molecule of H₂", "lengths_Å": {"H109–H124": 0.74}, "stiff_vibrations_per_cm": [4378], "bonded_neighbours_Å": {"H109": "H124 0.74", "H124": "H109 0.74"}, "bader_charges_e": {"H109": 0.03, "H124": -0.03}, "homo_lumo_gap_eV": {"r²SCAN+rVV10": 10.87, "HSE06-D3(BJ)": 11.46}}]}, "structures": {"about": "Positions in Å of the reacting groups and the atoms that hold them, with the vacuum along +z. The minima and saddles are r²SCAN+rVV10's. The slab is periodic in its plane, so two bonded atoms may be printed a cell apart.", "the path's start": "C73 -0.89 4.61 14.65; C82 -3.55 3.07 14.65; C83 -3.55 6.15 14.65; Si85 -2.66 4.61 15.23; H109 -2.66 4.64 16.74; F121 -4.37 1.44 18.84; H122 -3.73 2.11 18.94; F123 -2.54 3.36 18.91; H124 -2.54 3.83 18.10", "the saddle": "C73 -0.87 4.60 14.67; C82 -3.53 3.10 14.69; C83 -3.57 6.16 14.67; Si85 -2.63 4.67 15.33; H109 -2.04 5.69 16.52; F121 -3.08 3.87 17.12; H122 -2.73 4.46 17.96; F123 -2.20 5.36 18.57; H124 -2.00 5.73 17.54", "the path's end": "C73 -0.89 4.61 14.65; C82 -3.55 3.08 14.65; C83 -3.55 6.15 14.65; Si85 -2.66 4.61 15.21; H109 -1.60 5.78 19.28; F121 -2.66 4.62 16.83; H122 -3.17 3.70 18.27; F123 -3.50 3.12 18.91; H124 -1.77 5.23 19.75"}, "notes_on_the_results": {"doubts": ["It ends on a hexagonally stacked bilayer, which is one of this polytype's two sorts of terrace."]}, "run_times": ["search for the step's paths with the learned potential PET-MAD and D3(BJ) (124 atoms): 1,270 s on 16 vCPUs (Intel Xeon).", "starts for a second search with the learned potential PET-MAD and D3(BJ) (124 atoms): 436 s on 8 vCPUs (AMD EPYC).", "searches for saddles and their ends with a learned potential, and not DFT (124 atoms): 39 s on one shared H100.", "single points on a second search's paths with the learned potential PET-MAD and D3(BJ) (124 atoms): 84 s on 4 vCPUs (AMD EPYC).", "search for the lowest product with the learned potential PET-MAD and D3(BJ), 2 runs (122 to 124 atoms): 152 to 201 s each on 16 vCPUs (AMD EPYC).", "first guesses at the step's saddles with the learned potential PET-MAD and D3(BJ) (122 atoms): 516 s on 16 vCPUs (Intel Xeon).", "relaxations with a learned potential, and not DFT (120 atoms): 17 s on one shared H100.", "checks of the proposed structures with the learned potential PET-MAD and D3(BJ) (122 atoms): 43 s on 8 vCPUs (AMD EPYC).", "single points of a molecule or a capped cluster in HSE06-D3(BJ), ωB97M-V, r²SCAN+rVV10, in a triple-zeta basis, in PySCF, 8 runs (2 to 18 atoms): 4 to 118 s each on 8 vCPUs (AMD EPYC, Intel Xeon).", "CCSD(T) of a molecule or a capped cluster in a triple-zeta basis, with MP2 in a quadruple-zeta one, in PySCF, 8 runs (2 to 18 atoms): 5 to 283 s each on 8 vCPUs (AMD EPYC, Intel Xeon)."]}